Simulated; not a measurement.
{"formula": "Na3Ba2SrBiSb2", "space_group": "Amm2", "property": "relaxed structure and formation energy", "method": {"name": "r²SCAN+rVV10", "program": "dft"}, "notes": ["A learned potential took the relaxation's first steps, and DFT finished it. No distortion of lower symmetry was looked for, except any that an order of spins or orbitals brings, so the crystal may be unstable against one.", "The values with spin–orbit coupling rest on a further run, with no atom moved. All the others leave it out.", "The hull is built from a list of measured and predicted phases of these elements, in the same method. Most of those were relaxed by a learned potential and then loosely by DFT, which in a few left the potential's cell as it was.", "Without spin–orbit coupling, which lowers free atoms of Tl, Pb, Bi and Po, the cohesive energy is too high.", "A label such as Na1 counts that element's sites, in the structure's order.", "Our list of phases has no other structure of this formula, so none was compared.", "Without spin–orbit coupling, the gap in r²SCAN+rVV10 of a compound of Pb, Bi or Po can be far wider than the real one, as it is in PbTe and Bi₂Te₃.", "With spin–orbit coupling a gap in r²SCAN+rVV10 is usually too narrow, so it needn't be nearer the real one than the gap without."], "values": {"formation_energy_eV_per_atom": -1.021, "energy_above_hull_meV_per_atom": 2, "cohesive_energy_eV_per_atom": 3.01, "band_gap_eV": 1.21, "gap_is_direct": true, "least_direct_gap_eV": 1.21, "density_g_per_cm3": 4.77, "volume_Å3_per_atom": 34.19, "magnetic_order": "none", "formation_energy_with_spin_orbit_eV_per_atom": -1.017, "band_gap_with_spin_orbit_eV": 0.93, "least_direct_gap_with_spin_orbit_eV": 0.93, "dimensions_of_bonding": 3, "is_polar": true, "nearest_neighbours_Å": {"Na–Bi": 3.21, "Na–Sb": 3.22, "Sr–Bi": 3.48, "Ba–Sb": 3.58}, "neighbours": {"Na1": "2 Sb at 3.22 Å, 2 Bi at 3.29 Å, 2 Na at 3.58 Å, 2 Sr at 3.82 Å and 4 Ba at 3.96 Å", "Na2": "2 Bi at 3.21 Å, 2 Sb at 3.23 and 3.32 Å, 2 Na at 3.51 and 3.58 Å, 4 Ba (2 at 3.75 and 2 at 4.02 Å) and 2 Sr at 3.94 Å", "Ba": "4 Sb at 3.58 Å, 1 Bi at 3.59 Å, 6 Na (2 at 3.75, 2 at 3.96 and 2 at 4.02 Å), 2 Sr at 4.32 and 4.38 Å and 2 Ba at 4.40 Å", "Sr": "1 Bi at 3.48 Å, 4 Sb at 3.49 Å, 6 Na (2 at 3.82 and 4 at 3.94 Å) and 4 Ba (2 at 4.32 and 2 at 4.38 Å)", "Bi": "6 Na (4 at 3.21 and 2 at 3.29 Å), 1 Sr at 3.48 Å and 2 Ba at 3.59 Å", "Sb": "3 Na (1 at 3.22, 1 at 3.23 and 1 at 3.32 Å), 2 Sr at 3.49 Å and 4 Ba at 3.58 Å"}, "lowest_mixture_of_other_formulas": [{"formula": "Na3Ba3BiSb2", "space_group": "P-62m", "share_of_atoms": 0.5, "formation_energy_eV_per_atom": -1.037, "structure_is_from": "OQMD"}, {"formula": "NaSrSb", "space_group": "P-62m", "share_of_atoms": 0.333, "formation_energy_eV_per_atom": -1.029, "structure_is_by_analogy": true}, {"formula": "NaBaBi", "space_group": "P-62m", "share_of_atoms": 0.167, "formation_energy_eV_per_atom": -0.97, "structure_is_from": "the Materials Project"}], "energy_above_that_mixture_meV_per_atom": 2}, "structure": {"cell": {"a": 5.005, "b": 14.462, "c": 8.503}, "sites": [["Na", "2a", 0, 0, 0], ["Na", "4d", 0, 0.1212, 0.3671], ["Ba", "4e", 0.5, 0.2112, 0.0302], ["Sr", "2b", 0.5, 0, 0.6606], ["Bi", "2b", 0.5, 0, 0.251], ["Sb", "4d", 0, 0.1618, 0.7408]], "relaxed_in": "r²SCAN+rVV10", "before_relaxation": {"source": "a calculated one from the Open Quantum Materials Database", "space_group": "Amm2", "cell": {"a": 5.024, "b": 14.62, "c": 8.554}, "sites": [["Na", "2a", 0, 0, 0], ["Na", "4d", 0, 0.1211, 0.3685], ["Ba", "4e", 0.5, 0.2114, 0.0329], ["Sr", "2b", 0.5, 0, 0.6636], ["Bi", "2b", 0.5, 0, 0.2516], ["Sb", "4d", 0, 0.1615, 0.7426]]}}, "notes_on_the_results": {"notes": ["The formation energy is relative to bcc Na, bcc Ba, fcc Sr (ferromagnetic in r²SCAN+rVV10, unlike the real metal; the moments lower that metal by about 8 meV per Sr atom), rhombohedral Bi and rhombohedral Sb.", "No moments survive from a start with parallel spins.", "The band gap is direct, at Γ."], "on_the_method": {"known_error": "On compounds with a large volume per atom in our tests, it missed measured formation enthalpies by 0.06 eV per atom and volumes by 1.7% on average. Its competing phases and elements may have used any of our builds. Put on one zero, their energies agreed within 0.13 meV per atom in nine of ten, but about one magnetic run in fifty ended in another state."}}, "run_times": {"relaxation_and_ground_state": ["The learned potential PET-MAD, first guess at the structure, which DFT may not use (9 atoms): 17 s on 4 vCPUs (AMD EPYC).", "r²SCAN+rVV10 single point, 3 runs (9 atoms): from 14 s (24 k-points) to 40 s (120 k-points) on 4 vCPUs (Intel Xeon), summing to 69 s.", "r²SCAN+rVV10 relaxation (9 atoms, 32 k-points, 4 steps): 16 s on 4 vCPUs (AMD EPYC).", "r²SCAN+rVV10 single point with band energies (9 atoms, 32 k-points, bands at 62 k-points): 10 s on 16 vCPUs (AMD EPYC).", "r²SCAN+rVV10 single point with band energies (9 atoms, 32 k-points, bands at 4 k-points): 10 s on 4 vCPUs (AMD EPYC).", "r²SCAN+rVV10+SOC single point with band energies, 2 runs (9 atoms, 24 k-points): 10 s (bands at 8 k-points) and 22 s (with a search for the band edges over many further k-points) on 16 vCPUs.", "Together these used 19 vCPU-minutes."]}}